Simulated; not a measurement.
{"formula": "(HCl)(HI)", "space_group": "Cm", "property": "electric field gradients and quadrupole couplings", "method": {"name": "r²SCAN+rVV10", "program": "dft", "known_error": "In our tests on 74 crystals, 83 quadrupole couplings of various elements lay typically 10% from the measured ones, and within 25% four times in five, though small ones can be far off."}, "notes": ["The gradients are for atoms at rest. Vzz is the tensor's principal value of largest size. A coupling is the size of eQVzz/h, for the isotope's tabulated quadrupole moment Q (Stone, IAEA, INDC(NDS)-0833, 2021). A site's number counts its element's sites in the structure's order.", "Spin–orbit coupling is left out, which can move the gradients at and beside I. In our tests it moved some heavy elements' by next to nothing, and Bi's in Bi₂Se₃ by over half.", "Our tests had no ²H.", "The remaining notes are on the crystal's structure and ground state.", "In a crystal of molecules, the gap in r²SCAN+rVV10 was typically 35 to 45% narrower than by G₀W₀ in our tests.", "With spin–orbit coupling a gap in r²SCAN+rVV10 is usually too narrow, so it needn't be nearer the real one than the gap without."], "values": {"sites": {"H1": {"Vzz_1e21_V_per_m2": 2.16, "asymmetry": 0.02, "isotope": "2H", "quadrupole_coupling_size_MHz": 0.149, "highest_NQR_line_MHz": 0.113}, "H2": {"Vzz_1e21_V_per_m2": 1.37, "asymmetry": 0.03, "isotope": "2H", "quadrupole_coupling_size_MHz": 0.095, "highest_NQR_line_MHz": 0.072}, "I": {"Vzz_1e21_V_per_m2": 91.8, "asymmetry": 0.19, "isotope": "127I", "quadrupole_coupling_size_MHz": 1528, "highest_NQR_line_MHz": 455}, "Cl": {"Vzz_1e21_V_per_m2": 28.5, "asymmetry": 0.14, "Vzz_axis": "towards a neighbouring H", "isotope": "35Cl", "quadrupole_coupling_size_MHz": 56.2, "highest_NQR_line_MHz": 28.2}}}, "structure": {"cell": {"a": 5.521, "b": 6.43, "c": 5.378, "beta": 89.85}, "sites": [["H", "2a", 0, 0, 0], ["H", "2a", 0.1379, 0, 0.4746], ["I", "2a", 0.3502, 0, 0.6849], ["Cl", "2a", 0.8255, 0, 0.165]], "relaxed_in": "r²SCAN+rVV10", "starting_structure": "a calculated one from the Alexandria database"}, "ground_state": {"method": "r²SCAN+rVV10", "program": "dft", "energy_above_hull_meV_per_atom": 19, "magnetic_order": "none"}, "notes_on_the_results": {"notes": ["By Löwdin's projections, Cl's p orbital along the axis of Vzz holds 1.41 electrons, and the two across it 1.97 each on average. These counts move charge from anions to cations, so they compare only between sites with like neighbours, and to about 0.03 electron. In our tests such counts followed large changes of a gradient, but not always those of about 10%."]}, "run_times": {"this_property": ["r²SCAN+rVV10 single point with electric field gradients (4 atoms, 392 k-points): 15 s on 4 vCPUs (Intel Xeon).", "r²SCAN+rVV10 single point (4 atoms, 392 k-points): 23 s on 4 vCPUs (Intel Xeon).", "Together these used 2.5 vCPU-minutes."]}}